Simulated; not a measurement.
{"formula": "Sr2NiIn2", "space_group": "C2/m", "property": "relaxed structure and formation energy", "method": {"name": "r²SCAN", "program": "dft", "known_error": "On alloys and other crystals with few anions or none in our tests, it missed measured formation enthalpies by 0.05 eV per atom and volumes by 1.5% on average. Its competing phases and elements may have used any of our builds. Put on one zero, their energies agreed within 0.13 meV per atom in nine of ten, but about one magnetic run in fifty ended in another state."}, "notes": ["A learned potential took the relaxation's first steps, and DFT finished it. No distortion of lower symmetry was looked for, except any that an order of spins or orbitals brings, so the crystal may be unstable against one.", "The hull is built from a list of measured and predicted phases of these elements, in the same method. Most of those were relaxed by a learned potential and then loosely by DFT, which in a few left the potential's cell as it was.", "In our tests the cohesive energies of 22 transition metals missed by 0.4 eV per atom on average, and a compound carries its elements' errors in proportion.", "The states at the Fermi level are averaged over about 0.1 eV.", "A label such as Sr1 counts that element's sites, in the structure's order.", "The formation energy is relative to fcc Sr (ferromagnetic in r²SCAN, unlike the real metal; the moments lower that metal by about 8 meV per Sr atom), ferromagnetic fcc Ni and tetragonal In.", "Our list of phases has no other structure of this formula, so none was compared."], "structure": {"cell": {"a": 12.153, "b": 4.341, "c": 12.003, "beta": 115.13}, "sites": [["Sr", "4i", 0.0091, 0, 0.16], ["Sr", "4i", 0.1941, 0, 0.6202], ["Ni", "4i", 0.3095, 0, 0.1709], ["In", "4i", 0.3042, 0, 0.9395], ["In", "4i", 0.4838, 0, 0.6218]], "relaxed_in": "r²SCAN", "before_relaxation": {"source": "a calculated one from the Alexandria database", "space_group": "C2/m", "cell": {"a": 12.104, "b": 4.414, "c": 12.067, "beta": 114.84}, "sites": [["Sr", "4i", 0.0094, 0, 0.161], ["Sr", "4i", 0.1943, 0, 0.6217], ["Ni", "4i", 0.3086, 0, 0.1718], ["In", "4i", 0.307, 0, 0.9408], ["In", "4i", 0.4829, 0, 0.6216]]}}, "values": {"formation_energy_eV_per_atom": -0.37, "energy_above_hull_meV_per_atom": 81, "cohesive_energy_eV_per_atom": 2.98, "band_gap_eV": 0.0, "states_at_fermi_level_per_eV_per_atom": 0.56, "unenhanced_sommerfeld_coefficient_mJ_per_K2_per_mol_of_atoms": 1.33, "density_g_per_cm3": 5.37, "volume_Å3_per_atom": 28.66, "magnetic_order": "none", "dimensions_of_bonding": 3, "is_polar": false, "nearest_neighbours_Å": {"Ni–In": 2.61, "Sr–Ni": 3.3}, "neighbours": {"Sr1": "3 Ni (2 at 3.30 and 1 at 3.60 Å), 7 In at 3.37 to 3.69 Å and 3 Sr (1 at 3.75 and 2 at 4.07 Å)", "Sr2": "2 Ni at 3.33 Å, 6 In at 3.36 to 3.53 Å and 8 Sr at 4.07 to 4.36 Å", "Ni": "4 In (2 at 2.61, 1 at 2.68 and 1 at 2.75 Å) and 5 Sr (2 at 3.30, 2 at 3.33 and 1 at 3.60 Å)", "In1": "3 Ni (2 at 2.61 and 1 at 2.75 Å), 2 In at 3.19 Å and 6 Sr at 3.47 to 3.69 Å", "In2": "1 Ni at 2.68 Å, 1 In at 3.11 Å and 7 Sr at 3.36 to 3.53 Å"}, "lowest_mixture_of_other_formulas": [{"formula": "SrIn", "space_group": "Fdd2", "share_of_atoms": 0.8, "formation_energy_eV_per_atom": -0.564, "structure_is_from": "the Materials Project"}, {"formula": "Ni", "share_of_atoms": 0.2}], "energy_above_that_mixture_meV_per_atom": 81}, "notes_on_the_results": {"notes": ["No lower state came from starting with parallel or opposed spins."]}, "run_times": {"relaxation_and_ground_state": ["The learned potential PET-OMat, first guess at the structure, which DFT may not use (10 atoms): 8 s on 4 vCPUs (AMD EPYC).", "r²SCAN single point, 5 runs (10 atoms): from 15 s (135 k-points, light settings) to 23 s (40 k-points, spin-polarised) on 4 vCPUs (AMD EPYC), summing to 97 s.", "r²SCAN single point, 9 runs: from 10 s (10 atoms, 135 k-points, spin-polarised, light settings) to 24 s (20 atoms, 64 k-points, spin-polarised, light settings) on 16 vCPUs (AMD EPYC), summing to 2.7 min.", "r²SCAN relaxation, 2 runs (10 atoms): 21 s (135 k-points, 5 steps) and 42 s (384 k-points, 6 steps) on 16 vCPUs (AMD EPYC).", "r²SCAN single point with band energies (10 atoms, 180 k-points, bands at 236 k-points): 25 s on 16 vCPUs (AMD EPYC).", "Together these used 73 vCPU-minutes."]}}